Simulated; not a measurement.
{"formula": "Na4Tl3InO8", "space_group": "R-3m", "property": "spin–orbit splittings at the band edges", "method": {"name": "r²SCAN with spin–orbit coupling", "program": "dft", "known_error": "In our tests on 11 semiconductors with no atom heavier than tellurium, r²SCAN's split-off energies were typically 5% under the measured ones (in Carrier and Wei, arXiv:cond-mat/0403409), while its gaps are usually too narrow, and its spin splittings have had only one test against measurement (Sakano et al., arXiv:1205.3005)."}, "notes": ["The bands, and so the gap, were made self-consistent with spin–orbit coupling, with no atom moved.", "The crystal has an inversion, which with time reversal keeps every level twofold, so no band's spins are split.", "Coordinates of k are in the reciprocal axes of the conventional cell.", "The remaining notes are on the crystal's structure and ground state.", "The gap of an oxide of Zn, Cd, In or tetravalent Sn in r²SCAN is often half the real one."], "values": {"r²SCAN_gap_without_the_coupling_eV": 1.28, "r²SCAN_gap_with_the_coupling_eV": 1.24, "valence_top_at": "zone-boundary point k = (0, 0, 1.5)", "conduction_bottom_at": "Γ", "valence_spin_splitting_meV": 0, "valence_spin_splitting_coefficient_α_eV_Å": 0, "conduction_spin_splitting_meV": 0, "conduction_spin_splitting_coefficient_α_eV_Å": 0}, "structure": {"cell": {"a": 6.671, "c": 16.4}, "sites": [["Na", "3a", 0, 0, 0], ["Na", "9e", 0.5, 0, 0], ["Tl", "9d", 0.5, 0, 0.5], ["In", "3b", 0, 0, 0.5], ["O", "6c", 0, 0, 0.2423], ["O", "18h", 0.1612, 0.8388, 0.5738]], "relaxed_in": "r²SCAN", "starting_structure": "a calculated one from the Alexandria database"}, "ground_state": {"method": "r²SCAN", "program": "dft", "energy_above_hull_meV_per_atom": 4, "magnetic_order": "none"}, "notes_on_the_results": {"notes": ["Without the coupling, neither edge is a threefold level that lies clear of the other bands, so no split-off energy is given."]}, "run_times": {"this_property": ["r²SCAN+SOC single point with band energies (16 atoms, 50 k-points, with a search for the band edges over many further k-points): 19 s on 16 vCPUs (Intel Xeon)."]}}